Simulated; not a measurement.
{"formula": "Mg3Nb6O11", "space_group": "P-3m1", "property": "vacancy", "of": {"defect": "O vacancy", "site": ["O", "2d", "1/3", "2/3", 0.8124], "charge": 0}, "method": {"name": "r²SCAN supercell, relaxed in a fixed cell", "program": "dft", "known_error": "In 25 pure metals the vacancy's energy was 0.3 eV from the measured one on average and up to 1.1 eV off, and O's in twelve oxides 0.8 eV and up to 1.9; no alloy or metallic compound was checked, and of magnetic compounds only two oxides, whose O vacancies were 0.3 and 0.9 eV too high."}, "notes": ["It is in a supercell of 120 atoms that repeats every 10.5 Å.", "In the compound the chemical potential of O is at most its element's, and wherever it is lower, the vacancy costs less by as much.", "Only the neutral defect was calculated, though in a crystal with a gap a charged one may cost less.", "An element's sites are numbered in the order in which the structure lists them."], "values": {"formation_energy_with_its_atom_put_in_its_element_eV": 5.46, "the_same_with_no_atom_moved_eV": 5.55, "element_as": "O₂ molecules", "change_of_net_moment_muB": 0.0}, "structure": {"cell": {"a": 6.049, "c": 7.467}, "sites": [["Mg", "1a", 0, 0, 0], ["Mg", "2d", "1/3", "2/3", 0.0764], ["Nb", "6i", 0.1544, 0.8456, 0.653], ["O", "2d", "1/3", "2/3", 0.8124], ["O", "3f", 0.5, 0, 0.5], ["O", "6i", 0.1559, 0.8441, 0.1733]], "relaxed_in": "r²SCAN", "starting_structure": "a measured one from the Crystallography Open Database"}, "ground_state": {"method": "r²SCAN", "program": "dft", "energy_above_hull_meV_per_atom": 0, "magnetic_order": "none"}, "notes_on_the_results": {"notes": ["Of the sites that DFT relaxed, the cheapest is O1.", "Relaxing moves the nearest atoms: 1 Mg by 0.10 Å inwards; 3 Nb by 0.03 Å inwards on average.", "The crystal's gap in r²SCAN is 0.50 eV, and the vacancy leaves no level deep in it, and no free electrons or holes. Its filled levels lie in the valence band or near it, so any electrons that it frees have gone there.", "A learned potential (PET-OMat) gave DFT its first guesses, and found no other low minimum by pushing the atoms around this vacancy. Also relaxed: O3, 1.20 eV higher (its largest move is Mg's 0.10 Å). A further site was relaxed only with that potential, which puts O2 higher, though it can misrank them.", "The remaining notes are on the crystal's structure and ground state.", "At its size, the gap in r²SCAN is typically 20 to 40% too narrow, by our tests, and can be under half the real one."]}, "run_times": {"this_property": ["The learned potential PET-OMat, relaxations of a supercell with a vacancy (119 atoms, 3 defect positions): 66 s on 16 vCPUs (AMD EPYC).", "r²SCAN relaxation in a fixed cell, 3 runs (12 k-points): from 3.2 min (120 atoms, 4 steps) to 9.7 min (119 atoms, 5 steps) on 16 vCPUs (AMD EPYC), summing to 21 min.", "r²SCAN single point, 7 runs (119 atoms): from 62 s (12 k-points) to 12 min (12 k-points, spin-polarised) on 16 vCPUs (AMD EPYC), summing to 35 min.", "r²SCAN single point (20 atoms, 72 k-points): 5 s on 4 vCPUs (AMD EPYC).", "Together these used 15 vCPU-hours.", "Its runs, timed or not, include those on the perfect crystal, but not any shared ones behind its element's energy."]}}